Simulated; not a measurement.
{"formula": "Mn5Co", "space_group": "Cmmm", "property": "relaxed structure and formation energy", "method": {"name": "r²SCAN", "program": "dft", "known_error": "On magnetic metals in our tests, it missed measured formation enthalpies by 0.08 eV per atom and volumes by 2% on average. Its competing phases and elements may have used one too. Put on one zero, their energies agreed within 0.13 meV per atom in nine of ten, but about one magnetic run in fifty ended in another state."}, "notes": ["A learned potential took the relaxation's first steps, and DFT finished it. No distortion of lower symmetry was looked for, except any that an order of spins or orbitals brings, so the crystal may be unstable against one.", "The hull is built from a list of measured and predicted phases of these elements, in the same method. Most of those were relaxed by a learned potential and then loosely by DFT, which in a few left the potential's cell as it was.", "In our tests the cohesive energies of 22 transition metals missed by 0.4 eV per atom on average, and a compound carries its elements' errors in proportion.", "The states at the Fermi level are averaged over about 0.1 eV.", "A label such as Mn1 counts that element's sites, in the structure's order.", "The formation energy is relative to antiferromagnetic δ-Mn (lower in r²SCAN than its usual form) and ferromagnetic fcc Co (lower in r²SCAN than its usual form).", "r²SCAN puts the magnetic metals Cr, Fe and Co too low in energy beside many of their compounds, so one that has been made can seem unstable, most of all where that element is among its competing phases. In our tests, the formation energies of CoSb, Co₂P, Zr₂Co, HfCo₂, FeGe, FeSi and Cr₃Si lay about 0.1 to 0.2 eV per atom above measured ones, but those of Pt's alloys with Cr or Fe (CrPt₃, FePt, FePt₃ and Fe₃Pt) lay about as far below.", "r²SCAN can give a metal moments that are too large, or that the real one lacks, and can choose the wrong order.", "r²SCAN's large moments on Mn made several metals' volumes over 5% too large in our tests."], "caution": "Some of these results are doubtful; see the notes after them.", "structure": {"cell": {"a": 4.245, "b": 9.043, "c": 4.244}, "sites": [["Mn", "2a", 0, 0, 0], ["Mn", "4i", 0, 0.3375, 0], ["Mn", "4j", 0, 0.1666, 0.5], ["Co", "2c", 0.5, 0, 0.5]], "relaxed_in": "r²SCAN", "before_relaxation": {"source": "a calculated one from the Alexandria database", "space_group": "Cmmm", "cell": {"a": 3.592, "b": 10.828, "c": 3.495}, "sites": [["Mn", "2a", 0, 0, 0], ["Mn", "4i", 0, 0.3363, 0], ["Mn", "4j", 0, 0.1612, 0.5], ["Co", "2c", 0.5, 0, 0.5]]}}, "values": {"formation_energy_eV_per_atom": -0.062, "energy_above_hull_meV_per_atom": 52, "cohesive_energy_eV_per_atom": 3.54, "band_gap_eV": 0.0, "states_at_fermi_level_per_eV_per_atom": 0.66, "unenhanced_sommerfeld_coefficient_mJ_per_K2_per_mol_of_atoms": 1.56, "density_g_per_cm3": 6.8, "volume_Å3_per_atom": 13.58, "magnetic_order": "antiferromagnetic", "kind_of_order_is_decided_in_this_method": true, "net_moment_μB_per_formula_unit": 0.0, "dimensions_of_bonding": 3, "is_polar": false, "nearest_neighbours_Å": {"Mn–Co": 2.58, "Mn–Mn": 2.58}, "neighbours": {"Mn1": "10 Mn (4 at 2.58, 4 at 2.60 and 2 at 3.05 Å) and 4 Co at 3.00 Å", "Mn2": "2 Co at 2.58 Å and 12 Mn at 2.58 to 3.05 Å", "Mn3": "11 Mn (6 at 2.60 to 2.62 and 5 at 3.00 to 3.01 Å) and 3 Co (2 at 2.60 and 1 at 3.01 Å)", "Co": "14 Mn (8 at 2.58 to 2.60 and 6 at 3.00 to 3.01 Å)"}, "lowest_mixture_of_other_formulas": [{"formula": "Mn2Co", "space_group": "I4/mmm", "share_of_atoms": 0.5, "formation_energy_eV_per_atom": -0.227, "structure_is_from": "our own calculations"}, {"formula": "Mn", "share_of_atoms": 0.5}], "energy_above_that_mixture_meV_per_atom": 52}, "notes_on_the_results": {"notes": ["The crystal's relaxation moved far from the starting structure.", "Another structure of this formula, one from Alexandria in space group Cmmm too, lies 5 meV per atom above the crystal, which counts as a tie, and has nearly the same volume."]}, "run_times": {"relaxation_and_ground_state": ["The learned potential PET-OMat, first guess at the structure, which DFT may not use (6 atoms): 7 s on 4 vCPUs (Intel Xeon).", "r²SCAN single point, 8 runs (6 atoms, spin-polarised): from 35 s to 7.1 min (both of those: 560 k-points, light settings) on 4 vCPUs, summing to 27 min.", "r²SCAN single point, 14 runs (spin-polarised, light settings): from 10 s (6 atoms, 648 k-points) to 4.1 min (12 atoms, 288 k-points) on 16 vCPUs, summing to 21 min.", "r²SCAN relaxation, 4 runs (6 atoms, spin-polarised): from 31 s (504 k-points, 4 steps) to 81 s (480 k-points, 5 steps) on 4 vCPUs, summing to 3.3 min.", "r²SCAN relaxation (12 atoms, 252 k-points, spin-polarised, 7 steps): 4 s on one H100 GPU.", "r²SCAN relaxation, 4 runs (12 atoms, spin-polarised): from 8 s (216 k-points, 4 steps) to 46 s (288 k-points, 11 steps) on 16 vCPUs (AMD EPYC), summing to 94 s.", "r²SCAN single point, 19 runs (spin-polarised): from 9 s (6 atoms, 640 k-points, light settings) to 48 s (6 atoms, 560 k-points, light settings) on 4 vCPUs, summing to 7.0 min.", "r²SCAN single point, 15 runs (spin-polarised): from 5 s (6 atoms, 648 k-points, light settings) to 28 s (6 atoms, 640 k-points, light settings) on 16 vCPUs, summing to 2.6 min.", "r²SCAN single point (12 atoms, 320 k-points, spin-polarised, light settings): 3 s on one H100 GPU.", "r²SCAN single point with band energies (12 atoms, 512 k-points, bands at 246 k-points, spin-polarised): 24 s on 16 vCPUs (AMD EPYC).", "Together these used 9.4 vCPU-hours and 7 s of an H100."]}}